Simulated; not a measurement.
{"formula": "CuAu4Sn", "space_group": "Pmmm", "property": "orbital make-up of the electronic states", "method": {"name": "r²SCAN, with Löwdin's projections of the states", "program": "our DFT code", "known_error": "In our tests on 61 crystals, our DFT code and VASP agreed within 0.05 eV on a centre and 1 point on a share nine times in ten, but another choice of orbitals often changes a share by 10 to 60% of itself, and typically moves a centre by 0.1 eV, or by 0.3 for an early metal's d and 0.7 for a metal's p."}, "notes": ["Our DFT code projects the states on free atoms' orbitals, made orthogonal by Löwdin's method, and our own script averages over energy, so counts and shares are approximate.", "A shell's centre is the mean energy of the middle 80% of its filled states, over all its element's atoms, and its marks are the means around their 10% and 90% points. Its count includes its share of the bonds, so a formally empty shell has one too.", "Energies are from the Fermi level, and states are counted down to −12 eV, or −17 for Sn 5s and Sn 5p. A shell may have gaps between its marks, so its centre is a mean and needn't be a level. Weight in a distant band can pull a mark far out, and the centre too.", "Densities of states are of both spins, and are converged to about 5%, except beside narrow peaks and in dips. Those at the Fermi level are averaged over about 0.1 eV, so beside a steep edge they take in its tail.", "These states are calculated without spin–orbit coupling, which would split Au 5d and Sn 5p."], "caution": "Some of these results are doubtful; see the notes after them.", "structure": {"cell": {"a": 3.071, "b": 3.342, "c": 10.455}, "sites": [["Cu", "1a", 0, 0, 0], ["Au", "2q", 0, 0, 0.3068], ["Au", "2t", 0.5, 0.5, 0.1363], ["Sn", "1h", 0.5, 0.5, 0.5]], "relaxed_in": "r²SCAN", "starting_structure": "a calculated one from the Alexandria database"}, "values": {"filled_shells": {"Cu 3d": {"electrons_per_atom": 9.8, "centre_eV": -2.4, "lower_mark_eV": -4.4, "upper_mark_eV": -1.6}, "Au 5d": {"electrons_per_atom": 9.7, "centre_eV": -4.45, "lower_mark_eV": -6.2, "upper_mark_eV": -2.5}, "Sn 5s": {"electrons_per_atom": 1.7, "centre_eV": -6.77, "lower_mark_eV": -10.5, "upper_mark_eV": -1.1}, "Sn 5p": {"electrons_per_atom": 2.6, "centre_eV": -4.25, "lower_mark_eV": -8.4, "upper_mark_eV": -0.7}}, "states_at_the_fermi_level_per_eV_per_atom": 0.28, "mean_states_per_eV_per_atom_in_ranges_from_the_fermi_level": {"−1.5 to 0 eV": 0.36, "−0.3 to 0 eV": 0.3, "0 to 0.3 eV": 0.27, "0 to 1.5 eV": 0.28}, "shares_at_the_fermi_level_percent": {"Sn 5p": 20, "Au 5d": 19, "Cu 3d": 7, "Sn 5s": 6, "the rest": 49}, "states_at_the_fermi_level_per_eV_per_atom_of_its_element": {"Cu 3d": 0.12, "Au 5d": 0.077, "Sn 5s": 0.092, "Sn 5p": 0.34}}, "ground_state": {"method": "r²SCAN", "program": "our DFT code", "energy_above_hull_meV_per_atom": 89, "magnetic_order": "none"}, "notes_on_the_results": {"notes": ["Within 1.5 eV of the Fermi level the density of states, per eV and atom and averaged over about 0.1 eV, is highest (0.58) at the lower end of that range. Within 1.5 eV of the Fermi level it is lowest (0.26) at +1.00 eV.", "The rest of the states lies in shells that aren't named, such as most elements' outer s, or in no orbital, as between the atoms. At the Fermi level it is so large that the named shells are a poor description. Most metals' empty p shells aren't projected on, so their neighbours' counts and shares take in part of that weight."]}, "run_times": {"this_property": ["Our DFT code, r²SCAN single point with density of states (6 atoms, 528 k-points, 2,940-point k-mesh for the density of states): 24 s on 16 vCPUs (AMD EPYC)."]}}